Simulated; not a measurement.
{"formula": "KTmS2", "space_group": "R-3m", "property": "Seebeck coefficient against doping and temperature", "of": {"carriers": "holes"}, "method": {"name": "Boltzmann equation at a constant relaxation time, on HSE06's bands without spin–orbit coupling, as our own script fitted them to its levels and r²SCAN's", "program": "Our DFT code and BoltzTraP2 26.3.1", "known_error": "In our only tests with gaps over 1 eV in r²SCAN, on three oxides and TiCoSb, whose gaps reach 2.2 eV, it fell short of all 14 measured coefficients, typically by a third. Those tests were with spin–orbit coupling."}, "notes": ["BoltzTraP2 interpolated the bands from 285 k-points that symmetry leaves distinct, and misses further points near the edges by about 1 meV.", "Each mass is that of one parabolic band with as many holes and the same conductivity or Seebeck coefficient.", "While one sign of carrier conducts, the coefficient depends on how the relaxation time changes with energy, and not on its length. The second set of values has scattering in proportion to the density of states, which in doped crystals missed measurements by more, nearly always falling short, and sometimes had the wrong sign.", "The highest power factor is sought among the dopings of 10¹⁷ to 10²¹ per cm³ that give the coefficient the carriers' own sign, and leave the Fermi level within 0.5 eV of the gap.", "Doping only moves the Fermi level in the static crystal's bands, which is crude at 10²¹ per cm³. Phonon drag and polarons are left out, and whether the crystal can be so doped or so heated isn't calculated.", "The remaining notes are on the crystal's structure and ground state.", "Tm is calculated as trivalent, with its 4f electrons held in the core, so their moment and levels are left out. Its PAW file is pslibrary's, regenerated with an added f projector that was set by agreement with VASP.", "Tm's empty 4f level may really lie below the conduction band, and narrow the gap.", "The gap in r²SCAN is usually too narrow, unless a real 4f level lies inside it."], "caution": "Some of these results are doubtful; see the notes after them.", "values": {"net_doping_per_cm3": [1e+18, 1e+19, 1e+20, 1e+21], "seebeck_coefficient_microvolt_per_K": {"300 K": [563, 366, 182, 43], "600 K": [653, 455, 261, 92], "900 K": [708, 510, 314, 139]}, "seebeck_coefficient_with_scattering_by_density_of_states_microvolt_per_K": {"300 K": [500, 304, 129, 23], "600 K": [597, 399, 208, 43], "900 K": [648, 450, 254, 73]}, "seebeck_coefficient_by_axis_microvolt_per_K": {"a": {"300 K": [566, 369, 185, 43], "600 K": [654, 456, 261, 88], "900 K": [706, 508, 312, 134]}, "c": {"300 K": [526, 328, 138, 63], "600 K": [629, 431, 244, 193], "900 K": [748, 551, 362, 226]}}, "conductivity_over_relaxation_time_1e18_per_ohm_m_s": {"300 K": [0.035, 0.35, 3.4, 28], "600 K": [0.031, 0.31, 3.1, 25], "900 K": [0.027, 0.27, 2.6, 22]}, "conductivity_over_relaxation_time_by_axis_1e18_per_ohm_m_s": {"a": {"300 K": [0.049, 0.49, 4.8, 41], "600 K": [0.045, 0.45, 4.4, 36], "900 K": [0.038, 0.38, 3.7, 31]}, "c": {"300 K": [0.0068, 0.067, 0.58, 1.6], "600 K": [0.0044, 0.043, 0.4, 2.9], "900 K": [0.0039, 0.039, 0.38, 3.8]}}, "fermi_level_below_the_valence_band_top_eV": {"300 K": [-0.1, -0.04, 0.03, 0.19], "600 K": [-0.27, -0.15, -0.02, 0.17], "900 K": [-0.45, -0.28, -0.09, 0.14]}, "conductivity_mass_in_electron_masses": {"300 K": [0.8, 0.81, 0.83, 1.0], "600 K": [0.9, 0.91, 0.92, 1.1], "900 K": [1.1, 1.1, 1.1, 1.3]}, "seebeck_mass_in_electron_masses": {"300 K": [1.7, 1.7, 1.8, 1.4], "600 K": [1.7, 1.7, 1.7, 1.6], "900 K": [1.8, 1.8, 1.8, 1.8]}, "highest_power_factor_over_relaxation_time_1e10_W_per_m_K2_s": {"300 K": 12, "600 K": 26, "900 K": 43}, "doping_at_that_power_factor_per_cm3": {"300 K": 2e+20, "600 K": 4e+20, "900 K": 8e+20}, "seebeck_coefficient_at_that_power_factor_microvolt_per_K": {"300 K": 132, "600 K": 161, "900 K": 156}, "gap_of_these_bands_eV": 3.32}, "structure": {"cell": {"a": 3.977, "c": 21.913}, "sites": [["K", "3a", 0, 0, 0], ["Tm", "3b", 0, 0, 0.5], ["S", "6c", 0, 0, 0.2333]], "relaxed_in": "r²SCAN", "starting_structure": "a measured one from the Crystallography Open Database"}, "ground_state": {"method": "r²SCAN", "program": "our DFT code", "energy_above_hull_meV_per_atom": 0, "magnetic_order_without_4f_moments": "none"}, "notes_on_the_results": {"notes": ["The bands are r²SCAN's, corrected by a fit to HSE06's own levels at 58 k-points. Near the edges the fit misses a point that is left out of it by about 1 meV, on average.", "The bands have a gap of 3.32 eV, against a gap of 2.76 eV in r²SCAN. The 4f electrons of Tm are held in the core. That leaves out their moments, which would scatter the carriers, and their levels, which may lie in the gap and trap them.", "Within 0.3 eV of their top, the valence bands have maxima at Γ (one valley, shared by 2 bands) and at a point near k = (0.14, 0, 0.14) (6 valleys, 0.27 eV lower). Here k is in the reciprocal axes of the conventional cell. Valleys with a barrier of under 15 meV between them count as one.", "These bands leave out spin–orbit coupling, which our DFT code can't give with the PAW files that we made to hold 4f in the core. It would change the coefficient wherever it splits or moves a band's edge, and may well split the holes', which several bands share. In VASP's r²SCAN, the bands have a gap of 2.71 eV with it, and a gap of 2.77 eV without.", "The values without an axis are for grains of all orientations side by side. It can conduct under 5% as well along c as it does at best, so the coefficient there is of little use."]}, "run_times": {"this_property": ["Our DFT code, r²SCAN single point with band energies, 5 runs (4 atoms, 108 k-points): from 6 s (bands at 6 k-points) to 10 s (bands at 136 k-points) on 4 vCPUs (Intel Xeon), summing to 41 s.", "Gaussian-process model of a hybrid's correction to the bands, 3 runs: 1 s each on 4 vCPUs (AMD EPYC), summing to 3 s.", "Our DFT code, HSE06 single point with band energies, 2 runs (4 atoms, 50 k-points, light settings): 41 s (bands at 28 k-points) and 69 s (bands at 20 k-points) on 16 vCPUs (Intel Xeon).", "BoltzTraP2, band interpolation and Boltzmann transport (4 atoms, 4 bands, 285 irreducible k-points): 5 s on 4 vCPUs (AMD EPYC).", "BoltzTraP2, band interpolation and search for valleys (4 atoms, 4 bands, 285 irreducible k-points): 4 s on 4 vCPUs (AMD EPYC).", "Together these used 33 vCPU-minutes."]}}